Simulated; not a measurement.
{"formula": "V3Mo3Ge2", "space_group": "R32", "property": "plasma frequency and Fermi velocity", "method": {"name": "r²SCAN", "program": "The DFT code and BoltzTraP2 26.3.1", "known_error": "In our tests on 28 metals, its plasma frequencies missed the measured ones by 13% in the median and were mostly too high, most of all in the magnets Fe and FeSn, at 1.7 and 2.6 times the measured."}, "notes": ["BoltzTraP2 interpolated the bands from 213 irreducible k-points. The sums over the Fermi surface are at 300 K, without spin–orbit coupling. The plasma frequency is Drude's, unscreened. All electrons are taken to have one mean free path λ, which isn't calculated. Correlations that make electrons heavier are left out."], "values": {"plasma_frequency_eV": 3.01, "rms_fermi_velocity_1e5_m_per_s": 3.49, "resistivity_times_mean_free_path_1e-16_ohm_m2": 19.6, "lowest_plasma_frequency_eV": 2.97, "highest_plasma_frequency_eV": 3.07, "resistivity_times_mean_free_path_along_best_axis_1e-16_ohm_m2": 19.0, "resistivity_times_mean_free_path_along_worst_axis_1e-16_ohm_m2": 19.9}, "structure": {"cell": {"a": 6.833, "c": 8.354}, "sites": [["V", "9d", 0.2529, 0, 0], ["Mo", "9e", 0.7519, 0, 0.5], ["Ge", "6c", 0, 0, 0.2416]], "relaxed_in": "r²SCAN", "starting_structure": "a calculated one, made by putting other elements into a structure from the Materials Project or the Crystallography Open Database and relaxing it with the learned potential PET-OMat"}, "ground_state": {"method": "r²SCAN", "program": "dft", "energy_above_hull_meV_per_atom": 0, "magnetic_order": "none"}, "notes_on_the_results": {"notes": ["The plasma frequency is 2.97 eV in the ab plane and 3.07 along c, with a root mean square of 3.01. On their own k-mesh, these sums have 0.40 states per eV and atom at the Fermi level.", "The resistivity times λ is 19.9 × 10⁻¹⁶ Ω m² in the ab plane and 19.0 along c, with a harmonic mean of 19.6."]}, "run_times": {"this_property": ["r²SCAN single point with band energies (8 atoms, 500 k-points, bands at 88 k-points): 22 s on 4 vCPUs (AMD EPYC).", "r²SCAN single point with band energies, 2 runs (8 atoms, 500 k-points): 12 s (bands at 213 k-points) and 13 s (bands at 320 k-points) on 16 vCPUs (AMD EPYC).", "BoltzTraP2, band interpolation and Boltzmann transport, 2 runs (8 atoms): 3 s (9 bands, 213 irreducible k-points) and 4 s (6 bands, 88 irreducible k-points) on 4 vCPUs (AMD EPYC).", "Together these used 8.6 vCPU-minutes."]}}